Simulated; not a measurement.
{"formula": "Ni4Rh3Ir4", "space_group": "Immm", "property": "relaxed structure and formation energy", "method": {"name": "r²SCAN", "program": "our DFT code", "known_error": "On magnetic metals in our tests, it missed measured formation enthalpies by 0.08 eV per atom and volumes by 2% on average. Its competing phases and elements may have used any of our builds. Put on one zero, their energies agreed within 0.13 meV per atom in nine of ten, but about one magnetic run in fifty ended in another state."}, "notes": ["A learned potential took the relaxation's first steps, and DFT finished it. No distortion of lower symmetry was looked for, except any that an order of spins or orbitals brings, so the crystal may be unstable against one.", "The values with spin–orbit coupling rest on a further run, with no atom moved and the spins started along c. All the others leave it out. In our tests on six compounds, our DFT code and VASP differed by 0.01 eV per atom on average in the coupling's effect on the formation energy.", "The hull is built from a list of measured and predicted phases of these elements, in the same method. Most of those were relaxed by a learned potential and then loosely by DFT, which in a few left the potential's cell as it was.", "In our tests the cohesive energies of 22 transition metals missed by 0.4 eV per atom on average, and a compound carries its elements' errors in proportion.", "The states at the Fermi level are averaged over about 0.1 eV.", "A label such as Ni1 counts that element's sites, in the structure's order.", "The formation energy is relative to ferromagnetic fcc Ni, fcc Rh and fcc Ir.", "Our list of phases has no other structure of this formula, so none was compared."], "caution": "Some of these results are doubtful; see the notes after them.", "structure": {"cell": {"a": 2.682, "b": 3.655, "c": 28.789}, "sites": [["Ni", "4i", 0, 0, 0.1824], ["Ni", "4i", 0, 0, 0.4546], ["Rh", "2a", 0, 0, 0], ["Rh", "4i", 0, 0, 0.3637], ["Ir", "4i", 0, 0, 0.0894], ["Ir", "4i", 0, 0, 0.2734]], "relaxed_in": "r²SCAN", "before_relaxation": {"source": "a calculated one from the Alexandria database", "space_group": "Immm", "cell": {"a": 2.71, "b": 3.696, "c": 29.06}, "sites": [["Ni", "4i", 0, 0, 0.1825], ["Ni", "4i", 0, 0, 0.4543], ["Rh", "2a", 0, 0, 0], ["Rh", "4i", 0, 0, 0.3639], ["Ir", "4i", 0, 0, 0.0894], ["Ir", "4i", 0, 0, 0.2731]]}}, "values": {"formation_energy_eV_per_atom": 0.015, "energy_above_hull_meV_per_atom": 35, "cohesive_energy_eV_per_atom": 5.75, "band_gap_eV": 0.0, "states_at_fermi_level_per_eV_per_atom": 1.08, "unenhanced_sommerfeld_coefficient_mJ_per_K2_per_mol_of_atoms": 2.54, "density_g_per_cm3": 15.45, "volume_Å3_per_atom": 12.83, "magnetic_order": "antiferromagnetic", "kind_of_order_is_decided_in_this_method": false, "net_moment_μB_per_formula_unit": 0.0, "formation_energy_with_spin_orbit_eV_per_atom": 0.004, "band_gap_with_spin_orbit_eV": 0.0, "states_at_fermi_level_with_spin_orbit_per_eV_per_atom": 1.11, "dimensions_of_bonding": 3, "is_polar": false, "nearest_neighbours_Å": {"Rh–Ir": 2.58, "Ni–Ir": 2.6}, "neighbours": {"Ni1": "6 Ir (4 at 2.60, 1 at 2.62 and 1 at 2.68 Å), 4 Rh at 2.63 Å and 2 Ni at 2.68 Å [cuboctahedron]", "Ni2": "4 Ir at 2.60 Å, 3 Ni (1 at 2.61 and 2 at 2.68 Å) and 5 Rh at 2.62 Å [cuboctahedron]", "Rh1": "2 Ir at 2.58 Å, 8 Ni at 2.62 Å and 2 Rh at 2.68 Å [cuboctahedron]", "Rh2": "5 Ir (1 at 2.60 and 4 at 2.64 Å), 5 Ni (1 at 2.62 and 4 at 2.63 Å) and 2 Rh at 2.68 Å [cuboctahedron]", "Ir1": "5 Rh (1 at 2.58 and 4 at 2.64 Å), 5 Ni (4 at 2.60 and 1 at 2.68 Å) and 2 Ir at 2.68 Å [cuboctahedron]", "Ir2": "5 Ni (4 at 2.60 and 1 at 2.62 Å), 1 Rh at 2.60 Å and 6 Ir (4 at 2.64 and 2 at 2.68 Å) [cuboctahedron]"}, "lowest_mixture_of_other_formulas": [{"formula": "NiIr", "space_group": "I4_1/amd", "share_of_atoms": 0.455, "formation_energy_eV_per_atom": -0.021, "structure_is_from": "Alexandria"}, {"formula": "Rh2Ir", "space_group": "Immm", "share_of_atoms": 0.409, "formation_energy_eV_per_atom": -0.025, "structure_is_from": "Alexandria"}, {"formula": "Ni", "share_of_atoms": 0.136}], "energy_above_that_mixture_meV_per_atom": 35}, "notes_on_the_results": {"notes": ["The magnetic order is undecided, since the lowest states are too close to rank with confidence. DFT often gives a metal weak moments that the real one lacks, so this one's may not be real."]}, "run_times": {"relaxation_and_ground_state": ["The learned potential PET-OMat, first guess at the structure, which DFT may not use (11 atoms): 6 s on 4 vCPUs (AMD EPYC).", "Our DFT code, r²SCAN single point, 6 runs (11 atoms): from 15 s (320 k-points, light settings) to 87 s (320 k-points, spin-polarised, light settings) on 4 vCPUs, summing to 4.0 min.", "Our DFT code, r²SCAN single point, 9 runs (spin-polarised): from 10 s (11 atoms, 400 k-points, light settings) to 2.1 min (22 atoms, 242 k-points, light settings) on 16 vCPUs, summing to 6.2 min.", "Our DFT code, r²SCAN relaxation, 2 runs (11 atoms): 22 s (648 k-points, 5 steps) and 26 s (320 k-points, spin-polarised, 6 steps) on 16 vCPUs (AMD EPYC).", "Our DFT code, r²SCAN single point, 5 runs (spin-polarised, light settings): from 84 s (22 atoms, 242 k-points) to 11 min (22 atoms, 324 k-points) on 16 vCPUs, summing to 21 min.", "Our DFT code, r²SCAN single point with band energies (22 atoms, 324 k-points, bands at 183 k-points, spin-polarised): 1.8 min on 16 vCPUs (AMD EPYC).", "Our DFT code, r²SCAN single point with density of states (22 atoms, 88 k-points, 704-point k-mesh for the density of states, spin-polarised): 49 s on 16 vCPUs (AMD EPYC).", "Our DFT code, r²SCAN+SOC single point with density of states (22 atoms, 88 k-points, 704-point k-mesh for the density of states): 6.7 min on 16 vCPUs (AMD EPYC).", "Together these used 10 vCPU-hours."]}}